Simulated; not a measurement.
{"formula": "Cu2CdSnSe2S2", "space_group": "Fmm2", "property": "a calculation that gave no result", "of": {"calculation": "a switching path"}, "method": {"name": "a switching path, for the crystal as relaxed in r²SCAN", "program": "The DFT code for the ground state"}, "notes": ["The remaining notes are on the crystal's structure and ground state.", "r²SCAN puts Cu's and Ag's filled d levels too high, so such a compound's gap is typically 0.6 to 1.1 eV too narrow, and can close."], "structure": {"cell": {"a": 8.08, "b": 8.071, "c": 11.194}, "sites": [["Cu", "8b", 0.25, 0.25, 0], ["Cd", "4a", 0, 0, 0.2282], ["Sn", "4a", 0, 0, 0.7345], ["Se", "8d", 0.2464, 0, 0.8776], ["S", "8c", 0, 0.2393, 0.5976]], "relaxed_in": "r²SCAN", "starting_structure": "a calculated one from the Open Quantum Materials Database"}, "ground_state": {"method": "r²SCAN", "program": "dft", "energy_above_hull_meV_per_atom": 20, "magnetic_order": "none"}, "notes_on_the_results": {"notes": ["The polarisation would be the change from a reference, a non-polar structure halfway to the reversed crystal, and each one that DFT was given couldn't be relaxed, or changed too far as it relaxed. The search found only far references, which take a large shear, or a shift of over 1.2 Å for some atom or 0.56 Å as a root mean square. A real crystal may well not switch by so long a route. Of five far references that were found, DFT was given only the nearest two."]}, "run_times": {"this_calculation": ["The learned potential PET-OMat, screening of polarisation-switching paths (8 atoms, 5 paths): 16 s on 4 vCPUs (Intel Xeon).", "r²SCAN relaxation, 3 runs (8 atoms): from 18 s (245 k-points, 6 steps) to 39 s (5×5×5 k-mesh, 13 steps) on 4 vCPUs (AMD EPYC), summing to 91 s.", "r²SCAN relaxation, 3 runs (8 atoms): from 13 s (600 k-points, 4 steps) to 20 s (600 k-points, 6 steps) on 16 vCPUs (AMD EPYC), summing to 47 s.", "r²SCAN single point (8 atoms, 600 k-points): 18 s on 4 vCPUs (AMD EPYC).", "Together these used 21 vCPU-minutes."]}}